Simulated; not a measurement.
{"formula": "TiCo4Rh", "space_group": "F-43m", "property": "optical response and colour of a metal", "method": {"name": "r²SCAN", "program": "dft", "known_error": "In our tests on 21 metals, its reflectance near 633 nm missed the measured one by 4 percentage points in the median, but by 19 to 28 in copper, TiN and AuAl₂, and in an earlier test by 38 in VN."}, "notes": ["The spectrum is that of independent particles, without local fields or spin–orbit coupling. The free electrons' damping isn't calculated, but taken as 0.1 eV. The transitions between bands are smeared by 0.1 eV, and their lifetimes, which would smooth peaks and dips, are left out.", "A reflectance is a flat surface's at normal incidence, and the colour is that of its mirror reflection in daylight. They and ε are means over polarisations. The film is free-standing and has that mean ε, and the sunlight is AM1.5G. The sphere is far smaller than the wavelength, and a value for a range is a mean over photon energy. The dip is the lowest clear local minimum from 390 to 750 nm, and its place is only rough.", "These are the figures of the magnetic order that is given, and can change much with that order. The plasma energy and colour can be far off if the moments are false.", "The lowest plasmon is taken as the first energy at which ε₁ rises through zero with an ε₂ under 2, or under 5 if that zero is sharp. The strongest peak of energy loss can lie far higher. Over 8 eV ε₁ often grazes zero, so the plasmon can be many eV wide, and another zero could have counted. Its energy hasn't been tested against measurement.", "The remaining notes are on the crystal's structure and ground state.", "r²SCAN puts the magnetic metals Cr, Fe and Co too low in energy beside many of their compounds, so one that has been made can seem unstable, most of all where that element is among its competing phases.", "r²SCAN can give a metal moments that are too large, or that the real one lacks, and can choose the wrong order."], "caution": "The crystal's structure or ground state is in some doubt; see the notes after the results.", "structure": {"cell": {"a": 6.633}, "sites": [["Ti", "4a", 0, 0, 0], ["Co", "16e", 0.6251, 0.6251, 0.6251], ["Rh", "4c", 0.25, 0.25, 0.25]], "relaxed_in": "r²SCAN", "starting_structure": "a calculated one from the Alexandria database"}, "values": {"unscreened_plasma_energy_of_free_electrons_eV": 3.15, "lowest_plasmon_eV": 9.51, "interband_onset_eV": null, "reflectance_percent": {"450 nm": 55, "550 nm": 55, "633 nm": 62, "650 nm": 62}, "permittivity_at_633_nm": {"ε1": -6.0, "ε2": 27}, "dip_in_reflectance": {"wavelength_nm": 520, "reflectance_percent": 53}, "interband_ε2": {"0.5 eV": 104, "0.75 eV": 102, "1 eV": 83, "1.25 eV": 48, "1.5 eV": 37, "2 eV": 25, "3 eV": 23, "5 eV": 7.8}, "plasmonic_quality_−ε1/ε2_at_633_nm": 0.23, "colour_CIELAB": {"L*": 80, "a*": 5, "b*": 1, "C*": 6}, "sunlight_absorbed_by_an_opaque_piece_percent": 34, "daylight_through_a_10_nm_film_percent": 20, "absorption_of_a_small_sphere_in_water_um2_per_um3": {"400 to 700 nm": 12, "700 to 1350 nm": 3.3}, "mean_interband_ε2_from_800_to_2500_nm": 74}, "ground_state": {"method": "r²SCAN", "program": "dft", "energy_above_hull_meV_per_atom": 56, "magnetic_order": "ferrimagnetic"}, "notes_on_the_results": {"notes": ["The mean ε₁ first rises through zero at 0.24 eV, but with an ε₂ of 153 that is too damped to count as a plasmon. The lowest zero that is sharp, or has little loss, is the plasmon at 9.51 eV.", "The mean ε₂ of the transitions between bands is already over 1 at 0.3 eV, the lowest energy that is looked at, so no onset is given. A clear window, in which it stays under 1 just above the plasmon, is looked for only where the plasmon lies under 5 eV.", "The absorption of a small sphere of it in water has no strong, clear peak between 0.5 and 5 eV, but rises to 57 μm² per μm³ by 5 eV. The sphere's plasmon needs ε₁ near −3.5 and a small ε₂.", "The remaining notes are on the crystal's structure and ground state.", "The ground state leaves out spin–orbit coupling, which is strong on Rh, and can change or remove the moments, and with them the order and any gap."]}, "run_times": {"this_property": ["r²SCAN single point with independent-particle optics (6 atoms, 11×11×11 k-mesh, 108 bands, k·p interpolation between the k-points, spin-polarised): 83 s on 4 vCPUs (AMD EPYC)."]}}